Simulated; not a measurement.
{"material": "amorphous Sb₄₇Se₃₃Te₂₀", "family": "selector and phase-change alloys", "design": {"base": "Sb", "second": "Te", "second_percent": 20, "third": "Se", "third_percent": 33, "fourth": null, "fourth_percent": 0}, "nominal_atomic_percent": {"Sb": 47.0, "Se": 33.0, "Te": 20.0}, "method": "One cell of this glass, which learned potentials quenched from the melt and DFT then relaxed. One cell's values scatter about the glass's. The melts were cooled under a load, which was chosen to bring six trial glasses near their measured densities. So fast a quench leaves more disorder than a real glass has, and the composition may really crystallise or unmix. VASP then calculated the cells in r²SCAN+rVV10 at one k-point, without spin. A cell counts as relaxed if no force is over 0.15 eV/Å. A learned potential proposes how the ions follow a strain or a field, and directions in which it slides are pinned. That can leave one cell's modulus a fifth too high. The moduli are Voigt's averages, an upper bound. Neighbours are counted within 0.4 Å of the sum of their covalent radii but not across four-membered rings, and their means are over the atoms. The mean bond length averages each kind of bond's median. The formation energy is from the elements' crystals and molecules, whose runs had their own cutoff and k-meshes, with no correction. The electrons' responses are plain r²SCAN's. The spectrum is of independent electrons on a finer mesh, with the empty bands raised by HSE06's shift. Tauc's line is fitted where α is 100,000 to 400,000 per cm. The index is at 1550 nm, from that spectrum alone. The index leaves out the defects' absorption, below the Tauc gap or under 0.25 eV in r²SCAN. A nearly gapless cell's index can be a fifth from the others'.", "check_against_measurements": {"summary": "Against measurements on chalcogenide films and glasses, this method's mean error, and its root-mean-square error in a change, were: density 3% low and 4% (32 cases, and 1 with no value); Young's modulus 14% low and 20% (32 cases); index 7% high and 11% (18 cases); dielectric constant κ 4% high and 24% (8 cases, and 2 with no value); Tauc gap 22% low and 29% (27 cases). Over amorphous materials of all sorts, they were 1% high and 2% for 50 bond lengths, and 1% high and 13% for 53 coordination numbers. Between like materials the Tauc gap did no better than predicting no change. There were too few cases to judge dielectric constant κ. No formation energy or thermal conductivity was compared.", "properties": {"density": {"bar": "met", "least_change_taken_as_resolved": "10%"}, "Young's modulus": {"bar": "missed, with an error in a change of 20%, against a bar of 13% and 44% for predicting no change", "least_change_taken_as_resolved": "22%"}, "refractive index": {"bar": "missed, with an error in a change of 11%, against a bar of 3.5% and 22% for predicting no change", "least_change_taken_as_resolved": "13%"}, "mean bond length": {"bar": "missed, with an error in a change of 2.7% among films, against a bar of 2% and 22% for predicting no change", "least_change_taken_as_resolved": "4%"}, "mean coordination number": {"bar": "missed, with an error in a change of 13% (15% among films), against a bar of 10% and 69% for predicting no change", "least_change_taken_as_resolved": "17%"}}, "failed": {"Tauc gap, between like materials": "an error in a change of 29%, against a bar of 9% and 24% for predicting no change"}}, "atoms_in_the_cell": {"Sb": 46, "Se": 32, "Te": 20}, "density_g_per_cm3": 5.664, "youngs_modulus_gpa": 24.872, "mean_coordination": 2.551, "mean_bond_length_angstrom": 2.759, "formation_energy_ev_per_atom": -0.095, "refractive_index": 4.568, "tauc_gap_ev": 0.707, "bulk_modulus_gpa": 19.271, "shear_modulus_gpa": 9.679, "hse06_gap_between_levels_at_gamma_ev": 0.712, "failures": ["It gave no response to a field. The electrons didn't reach self-consistency."], "structure_from_the_learned_potential": {"cubic_cell_side_angstrom": 14.462, "positions_angstrom": {"Sb": [[12.456, 14.004, 3.712], [11.463, 2.269, 6.413], [14.239, 4.637, 12.783], [8.631, 2.681, 10.122], [9.368, 0.343, 11.675], [3.069, 4.673, 10.24], [11.31, 4.942, 3.266], [7.435, 4.801, 1.332], [8.392, 5.988, 5.6], [2.881, 3.403, 7.613], [11.634, 12.17, 7.088], [7.551, 11.602, 12.943], [5.25, 8.364, 1.415], [13.337, 0.675, 14.364], [5.46, 6.105, 9.135], [4.682, 11.383, 12.47], [3.14, 0.967, 1.923], [10.885, 4.662, 13.992], [2.665, 14.32, 5.688], [6.674, 11.299, 9.215], [8.935, 10.345, 10.727], [1.722, 11.956, 1.023], [6.303, 14.271, 4.462], [3.555, 4.41, 0.05], [8.547, 10.522, 5.873], [2.97, 2.504, 4.393], [13.08, 0.521, 10.314], [8.539, 11.362, 2.401], [2.59, 8.785, 9.116], [1.28, 11.293, 5.812], [0.262, 4.848, 6.771], [4.982, 8.767, 5.68], [10.986, 4.945, 9.546], [0.239, 4.65, 2.004], [2.701, 0.777, 12.463], [11.86, 8.424, 5.888], [11.531, 9.051, 14.146], [9.334, 0.636, 1.51], [1.332, 7.156, 5.258], [1.599, 0.887, 8.225], [5.99, 1.508, 9.553], [13.482, 9.673, 10.085], [5.873, 2.669, 4.22], [8.177, 7.696, 11.431], [13.189, 6.524, 10.774], [0.766, 8.496, 1.557]], "Se": [[10.625, 7.238, 12.413], [13.103, 0.159, 6.205], [8.971, 6.675, 9.182], [6.596, 10.885, 4.053], [0.334, 8.96, 6.912], [9.72, 7.873, 4.346], [4.307, 13.514, 13.893], [3.916, 6.789, 7.104], [13.814, 7.389, 3.503], [1.352, 9.938, 11.174], [3.678, 9.602, 14.143], [5.781, 6.325, 14.248], [12.774, 2.689, 8.644], [5.985, 2.589, 1.541], [1.294, 2.768, 0.435], [11.855, 1.822, 12.352], [8.491, 3.783, 13.543], [0.887, 14.069, 2.338], [10.219, 6.399, 1.361], [10.773, 9.648, 7.915], [10.838, 13.604, 9.932], [7.011, 13.441, 10.904], [0.808, 6.225, 9.156], [4.253, 13.35, 3.203], [7.326, 13.394, 1.353], [9.11, 3.883, 4.146], [8.05, 12.563, 7.411], [13.862, 10.72, 1.341], [11.684, 2.985, 1.551], [7.103, 8.801, 7.238], [5.025, 14.134, 6.73], [13.585, 7.524, 14.099]], "Te": [[12.071, 10.975, 12.169], [0.377, 13.339, 12.779], [2.575, 10.237, 3.457], [3.657, 10.986, 7.51], [9.729, 14.417, 4.267], [2.1, 6.288, 12.95], [2.908, 5.543, 2.637], [14.181, 3.087, 4.282], [12.582, 11.236, 4.5], [11.263, 13.208, 0.569], [5.045, 3.017, 11.784], [3.262, 13.909, 9.994], [11.737, 5.653, 6.831], [7.824, 9.277, 0.542], [14.027, 12.152, 8.599], [4.922, 8.381, 10.783], [6.126, 6.426, 3.974], [8.927, 1.695, 7.507], [0.808, 2.746, 10.978], [5.73, 3.403, 7.378]]}}, "structure_relaxed_by_dft": {"cubic_cell_side_angstrom": 14.63, "positions_angstrom": {"Sb": [[12.709, 14.139, 3.731], [11.527, 2.226, 6.43], [14.398, 4.661, 12.927], [8.766, 2.631, 10.03], [9.442, 0.389, 11.809], [3.193, 4.718, 10.394], [11.31, 5.172, 3.284], [7.441, 4.723, 1.278], [8.518, 6.102, 5.758], [2.959, 3.462, 7.775], [11.786, 12.349, 7.129], [7.536, 11.815, 12.983], [5.415, 8.47, 1.468], [13.315, 0.683, 14.405], [5.519, 6.158, 9.209], [4.636, 11.424, 12.578], [3.225, 0.929, 1.927], [10.94, 4.783, 14.175], [2.718, 14.429, 5.716], [6.748, 11.435, 9.276], [9.008, 10.554, 10.823], [2.107, 12.015, 1.487], [6.398, 14.386, 4.567], [3.487, 4.451, 0.127], [8.632, 10.547, 5.896], [3.053, 2.448, 4.412], [13.187, 0.53, 10.433], [8.603, 11.488, 2.397], [2.587, 8.911, 9.314], [1.312, 11.372, 6.001], [0.185, 4.869, 6.837], [5.142, 8.781, 5.78], [11.277, 5.064, 9.808], [0.226, 4.71, 2.082], [2.593, 0.763, 12.524], [12.079, 8.553, 5.986], [11.547, 9.137, 14.362], [9.471, 0.65, 1.423], [1.262, 7.28, 5.373], [1.643, 0.931, 8.24], [6.078, 1.575, 9.581], [13.576, 9.829, 10.325], [5.929, 2.64, 4.148], [8.329, 7.847, 11.445], [13.522, 6.647, 10.918], [0.779, 8.573, 1.501]], "Se": [[10.741, 7.44, 12.54], [13.282, 0.171, 6.215], [9.39, 6.917, 9.25], [6.662, 10.914, 4.029], [0.26, 9.019, 7.067], [9.908, 7.903, 4.444], [4.231, 13.635, 13.898], [3.957, 6.892, 7.23], [13.996, 7.5, 3.546], [1.308, 10.041, 11.366], [3.777, 9.739, 14.441], [5.794, 6.37, 14.504], [12.83, 2.736, 8.664], [6.082, 2.465, 1.427], [1.304, 2.816, 0.538], [11.864, 1.862, 12.421], [8.551, 3.869, 13.674], [0.953, 14.25, 2.277], [10.13, 6.5, 1.338], [10.919, 9.867, 7.923], [10.949, 13.691, 10.211], [7.017, 13.605, 10.928], [0.841, 6.271, 9.23], [4.402, 13.473, 3.195], [7.456, 13.59, 1.389], [9.245, 3.993, 4.34], [8.182, 12.599, 7.418], [14.383, 10.922, 1.152], [11.781, 3.193, 1.576], [7.225, 8.882, 7.385], [5.058, 14.262, 6.8], [13.643, 7.615, 14.385]], "Te": [[12.244, 11.109, 12.485], [0.208, 13.602, 12.749], [2.62, 10.159, 3.726], [3.613, 11.108, 7.692], [9.98, 0.108, 4.189], [2.016, 6.366, 13.237], [2.931, 5.517, 2.732], [14.29, 3.142, 4.354], [12.739, 11.368, 4.55], [11.357, 13.352, 0.493], [5.127, 2.995, 11.851], [3.168, 14.059, 10.088], [12.005, 5.828, 7.109], [7.902, 9.472, 0.459], [14.114, 12.331, 8.773], [4.973, 8.517, 10.858], [6.27, 6.58, 4.105], [9.134, 1.299, 7.596], [0.729, 2.829, 11.03], [5.8, 3.461, 7.394]]}}, "run_times": ["melt and quench on a learned NEP in LAMMPS, and an anneal on PET-MAD-S 1.6, 6 runs (98 to 102 atoms): 915 to 1,440 s each on 4 vCPUs (AMD EPYC).", "r²SCAN+rVV10 relaxation in VASP, 6 runs (98 to 102 atoms): 605 to 1,037 s each on 16 vCPUs (AMD EPYC, Intel Xeon).", "r²SCAN response to a field in VASP, with no result, 2 runs: 127 to 3,669 s each on 16 vCPUs (AMD EPYC, Intel Xeon).", "r²SCAN+rVV10 elastic constants in VASP, 6 runs (98 to 102 atoms): 851 to 1,386 s each on 16 vCPUs (AMD EPYC, Intel Xeon).", "HSE06 levels in VASP, 4 runs (98 to 102 atoms): 138 to 264 s each on 16 vCPUs (AMD EPYC, Intel Xeon).", "r²SCAN optical spectrum in VASP, 4 runs (98 to 102 atoms): 534 to 651 s each on 16 vCPUs (AMD EPYC, Intel Xeon).", "r²SCAN response to a field in VASP, 2 runs (98 to 102 atoms): 2,165 to 4,130 s each on 16 vCPUs (AMD EPYC).", "r²SCAN+rVV10 force constants in VASP, 2 runs (98 to 102 atoms): 516 to 701 s each on 16 vCPUs (AMD EPYC, Intel Xeon)."]}